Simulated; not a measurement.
{"fragment": "CHOH", "formula": "CH2O", "face": "IrSi(011)", "about": "Part of a network of reactions for the thermal atomic layer deposition of IrSi on itself. The slab was cut from the crystal at rev-vdW-DF2's lattice (a = 5.556, b = 3.295, c = 6.265 Å), and is 7.4 Å thick, with its lowest 50% of atoms held and Si outermost. In rev-vdW-DF2 it had the lowest surface energy, by only 1 to 3%, of 38 endings of 9 low-index faces that aren't polar, each in its smallest cell, at chemical potentials midway between those of the film's equilibria with its two neighbouring solids. In rev-vdW-DF2's tests of this slab with Cl, CO and an adatom, a finer k-mesh than the energies' moved an energy of adsorption by up to 0.03 eV (1.6%), and more held layers by 0.07 eV (4.1%), where the percentages are of those energies' mean size.", "method": "Plane-wave PAW DFT. rev-vdW-DF2 made the structures and vibrations, from starts that learned potentials proposed, and r²SCAN+rVV10, optB88-vdW and RPBE are single points on those structures. optB88-vdW is close kin to rev-vdW-DF2, so their agreement shows little, and RPBE has no dispersion, so it binds large fragments too weakly. A star marks what is adsorbed. Each fragment is alone in its cell on a clean face, where a film that grows is crowded and rough. Energies are electronic, with no zero-point energy unless they say so. The slab is Ir48Si48, with its lowest 48 atoms held, in a cell of 1.57 nm² by 22.5 Å, with a dipole correction. Its k-mesh is 2×2 shifted for structures and 2×2 shifted for energies, which are extrapolated from a Gaussian smearing of 0.2 eV. Each energy had a search for lower electronic states. rev-vdW-DF2's also tested for a magnet, and the other methods have spin only where it found one. Free molecules and solids were relaxed in rev-vdW-DF2 too, in cells and meshes of their own, and each method has one cutoff for them and the slab. Atoms count as bonded within 1.22 times the sum of their covalent radii plus 0.1 Å, and hollows of different stacking aren't told apart. Wavenumbers are with the slab held still, so by the reduced mass the stretch of a bond to one of its atoms is too low, by up to about half where that atom is much the lighter.", "search": "The learned potential PET-MAD relaxed 40 starts, which were made by docking it at random sites. It then tried 16 changes to the lowest. Another learned potential relaxed 96 more starts. DFT relaxed 5 of the proposed structures.", "known_errors": ["Against 9 binding energies of H, O and small molecules on Ru, Rh and Ir, derived from measurements, the mean absolute error was 0.33 eV (29% of the mean size) in rev-vdW-DF2, 0.49 (43%) in r²SCAN+rVV10, 0.33 (29%) in optB88-vdW and 0.29 (25%) in RPBE. In rev-vdW-DF2, all of them were too strong. RPBE's error is mostly that of NH₃ and two alkanes, which it binds too weakly or not at all. In rev-vdW-DF2, 7 differences between them of over 0.2 eV (0.61 on average) were 25% off, and 100% had the right sign. So rev-vdW-DF2 missed our pass mark (0.2 eV and 25%, with differences under 50% off and 85% right in sign). Trends between faces are barely tested. No measured case had a halogen, a precursor or a large ligand, or was on Mo or a compound.", "A random 75 early fragments were searched again, about three times as hard and from another seed. In rev-vdW-DF2 that found a state over 0.1 eV lower (3% of a mean formation energy) in 6 of them, by at most 0.8 eV. The larger ones among them had had about 50 to 65 starts on PET-MAD, where later ones have 112."], "formation_energy_eV": {"reaction": "CH4(g) + H2O(g) → CHOH* + 2 H2(g)", "rev-vdW-DF2": 1.33, "r²SCAN+rVV10": 1.42, "optB88-vdW": 1.35, "RPBE": 2.0, "range": "0.67 eV, 44% of their mean size (0.09 eV without RPBE)", "signs": "agree"}, "in_rev-vdW-DF2": {"bonded": "C to 2 Ir", "bonds_to_the_slab_Å": {"C1–Ir(s)": [2.07, 2.13]}, "own_bonds_Å": {"C1–H2": 1.1, "C1–O3": 1.36, "O3–H4": 0.98}, "bader_charge_e": -0.09, "bader_charges_e": {"C1": 0.36, "H2": 0.06, "O3": -1.06, "H4": 0.55}, "work_function_eV": {"clean": 4.95, "with_it": 4.94}, "d_band_centre_of_the_bonded_atoms_when_clean_eV": -2.11, "largest_move_of_a_slab_atom_Å": 0.29, "wavenumbers_cm-1": "69 176 305 408 499 557 892 1095 1191 1363 2958 3449", "poses_and_their_eV_above_it_on_the_structures_mesh": [["C to 2 Ir", 0.0], ["C to 2 Ir", 0.03], ["C to 1 Ir and 1 Si", 0.05], ["C to 1 Ir and 1 Si", 0.1], ["C to 1 Ir and 1 Si", 0.16]], "structure_Å": "C1 0.00 0.00 1.12; H2 -0.55 -0.79 1.65; O3 0.58 0.79 2.07; H4 0.99 1.57 1.62; Ir(s) -0.81 0.89 -0.56; Ir(s) 1.24 -0.92 -0.35"}, "run_times": ["a search for a fragment's poses with the learned potential PET-MAD (100 atoms): 104 s on 16 vCPUs (AMD EPYC).", "relaxations with a learned potential, and not DFT (100 atoms): 9 s on one shared H100.", "rev-vdW-DF2 relaxation of a slab, 6 runs (96 to 100 atoms): 55 to 310 s each on 16 vCPUs (AMD EPYC, Intel Xeon).", "rev-vdW-DF2 single point on a slab, with a search for lower electronic states, 3 runs (96 to 100 atoms): 24 to 448 s each on 16 vCPUs (AMD EPYC, Intel Xeon).", "r²SCAN+rVV10 single point on a slab, with a search for lower electronic states, 2 runs (96 to 100 atoms): 114 to 126 s each on 16 vCPUs (AMD EPYC).", "optB88-vdW single point on a slab, with a search for lower electronic states, 2 runs (96 to 100 atoms): 24 to 33 s each on 16 vCPUs (AMD EPYC).", "RPBE single point on a slab, with a search for lower electronic states, 2 runs (96 to 100 atoms): 22 to 38 s each on 16 vCPUs (AMD EPYC).", "rev-vdW-DF2 force constants of an adsorbate by finite differences in the DFT code (100 atoms): 614 s on 16 vCPUs (Intel Xeon)."]}